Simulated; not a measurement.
{"formula": "NbRhGe", "space_group": "F-43m", "property": "point defect", "of": {"defect": "Ga on Ge's site"}, "method": {"name": "r²SCAN supercell at one k-point, searched from several starting structures in PBEsol, corrected for its size, and set against HSE06's band edges", "program": "VASP 6.6.1, with our DFT code for the band edges and the permittivity, and pydefect 0.10.1 for the correction", "known_error": "Twenty-four acceptors' levels were 0.26 eV from measured ones on average, and mostly too deep; formation energies were 0.5 eV off for Schottky and Frenkel pairs, nearly all in halides, and a like calculation of neutral oxygen vacancies was 0.8 eV off."}, "notes": ["Charges from +1 to −1 were calculated, in a supercell of 48 atoms whose images lie 10.3 Å apart. There, at one mean-value k-point, away from Γ, VASP relaxed eight defect structures with PBEsol, and then, with r²SCAN, the best at each charge that the defect held. A relaxation stops, often at its first step in the second functional, once it is predicted to gain under 4 meV more in the first or 8 meV in the second, and that gain is counted. One that runs out of steps may have up to 50 meV left. The size correction (after Kumagai and Oba) uses a static permittivity of 29.", "This method can miss carriers that trap themselves on low-spin Co in its oxides, so it may miss one on Rh here, and a shallow level may in truth be deep.", "Only the nearest neighbours are listed, so longer bonds may be left out.", "The remaining notes are on the crystal's structure and ground state.", "In an intermetallic compound, boride, carbide or silicide of a transition metal, the gap in r²SCAN can be too wide as well as too narrow."], "caution": "The crystal's structure or ground state is in some doubt; see the notes after the results.", "structure": {"cell": {"a": 5.94}, "sites": [["Nb", "4a", 0, 0, 0], ["Rh", "4c", 0.25, 0.25, 0.25], ["Ge", "4b", 0.5, 0.5, 0.5]], "relaxed_in": "r²SCAN", "starting_structure": "a guess, made by putting other elements into a known structure and scaling its cell"}, "values": {"host_band_gap_eV": 1.34, "stable_charges": [0, -1], "transition_levels": [{"charges": "0/-1", "above_valence_band_eV": 0.01, "below_conduction_band_eV": 1.34, "kind": "shallow acceptor"}], "formation_energy_with_fermi_level_at_valence_band_top_eV": {"0": 1.26, "-1": 1.27}, "formation_energy_with_fermi_level_in_mid_gap_eV": 0.6, "growth_for_these_energies": {"favours_the_defect": "most", "chemical_potentials_from_elements_at_0_K_eV": {"Ga": -0.63, "Ge": -0.7}, "in_equilibrium_with": ["solid Nb₅Ge₃ from Alexandria", "solid RhGa from the Materials Project", "solid Rh₂NbGa from Alexandria"]}}, "ground_state": {"method": "r²SCAN", "program": "our DFT code", "energy_above_hull_meV_per_atom": 7, "magnetic_order": "none"}, "notes_on_the_results": {"notes": ["Aligned by the mean electrostatic potential, HSE06's valence-band top lies 0.30 eV below r²SCAN's, and its conduction-band bottom 0.17 eV above r²SCAN's, whose gap is 0.87 eV with the supercell's settings. Unless it is said below, a deep level stays put while those edges move, so its depth changes by that edge's shift.", "The level (0/−1) is shallow: no deeper state of its hole was found by a search that began in PBEsol, and a hydrogen-like model with a calculated band mass of 0.44 free-electron masses binds it by under 0.01 eV.", "At a charge of −1, it has 4 Rh at 2.60 Å and 6 Nb at 2.95 Å, where Ge had 4 Rh at 2.57 Å and 6 Nb at 2.97 Å.", "With the Fermi level less than 0.08 eV below the conduction-band bottom its energy is below zero, so it would form until it had pushed the Fermi level back.", "The remaining notes are on the crystal's structure and ground state.", "The crystal lies 7 meV per atom above another structure of this formula, one from the Materials Project in space group Pnma."]}, "run_times": {"this_property": ["Our DFT code, r²SCAN single point (3 atoms, 6×6×6 k-mesh): 5 s on 4 vCPUs (Intel Xeon).", "Our DFT code, HSE06 single point with band energies (3 atoms, 7×7×7 k-mesh, bands at 3 k-points): 23 s on 16 vCPUs (Intel Xeon).", "Our DFT code, r²SCAN single point with band energies (3 atoms, 7×7×7 k-mesh, bands at 4 k-points): 6 s on 4 vCPUs (Intel Xeon).", "Our DFT code, r²SCAN DFPT Γ-point phonons, permittivity and Born charges with their ground state (3 atoms, 432 k-points, 1,024-point k-mesh for the density and further k-points of its own for the field's response): 32 s on 4 vCPUs (Intel Xeon).", "pydefect, finite-size charge corrections, 7 runs: 1 to 2 s each on 4 vCPUs (AMD EPYC), summing to 13 s.", "Its runs, timed or not, include those on the perfect crystal, and any on an element, but not those behind its hull of competing phases."]}}